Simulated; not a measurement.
{"film": "amorphous In–Ga–Zn oxide (In:Ga:Zn = 10:1:1)", "defect": "an oxygen vacancy", "method": "Plane-wave PAW DFT in VASP 6.6.1, with the potentials In_d, Ga_d_GW, Zn, O and H, at 450 eV, in a periodic amorphous cell of about 72 metal atoms, made self-consistent at the one k-point (¼, ¼, ¼). Each run begins with a rough one in PBEsol, which in a charged cell gives a BRMIX warning, as it starts from neutral atoms. Every run is a single point at a structure that r²SCAN relaxed in our DFT code, in a cell that a learned potential had quenched. A defect's structure is a minimum from a search about one site. It needn't be the lowest there, nor its charge the stable one. The cell has one defect for about 100 O, and a uniform background cancels any charge. Its O are matched to the perfect film's by the least movement, which also names any vacant site, and a distance from the defect is from the nearest of that site and its H. r²SCAN and LAK are meta-GGAs, and HSE06 is a screened hybrid. A shift is a core electron's binding energy, as XPS sees it, less its element's mean in the perfect cell. An initial-state shift has no hole, and is that of the depth of r²SCAN's 1s level, for the metals too. A shift with the hole comes from the cost in total energy of taking an electron from one atom's O 1s, In 3d, Ga 2p or Zn 2p shell and out of the cell, while the valence electrons relax, without spin, and the atoms and the other core electrons are held. That cost less the 1s level's depth is set against its mean over eight O, or two atoms of that metal, drawn at random from the perfect cell, and the difference is added to the initial-state shift. A defect's cell is aligned with the perfect one on the levels of the half of the atoms that lie furthest from the defect. The atoms described are any hydroxyl's O, the nearest metal to any H on metal and, where electrons are trapped, the nearby metal or pair of metals whose spheres gain most s electrons in r²SCAN. Beside an H, those must also match the metals that hold the electrons in our DFT code. If that leaves no O or no metal, the most changed one is added, which is that within 4 Å whose 1s level the defect moves most, up or down. In, Ga and Zn count as bonded to O within 2.65, 2.35 and 2.5 Å, and to H within 2.45, 2.2 and 2.25, and H to O within 1.3.", "film's_making": "The film is modelled by 7 cubic, periodic and stoichiometric cells of 177 atoms, with no surface and no hydrogen of their own. A learned potential cooled each from a melt, at 30 K/ps from 1,900 to 700 K, at no pressure. Most compositions were cooled more slowly, but those like this one then tend to crystallise. 1 more of this film's cells was dropped for beginning to crystallise. r²SCAN relaxed the cells to zero pressure, though a cube keeps a shear stress of about 1 GPa, and aged them: it put a vacancy (neutral, and +2) or a proton at each O, or a hydride beside each metal atom, relaxed, undid that and relaxed again, and kept any form that was over 0.04 eV lower with no O–O or metal–metal bond. A wider search can still find lower ones. A sputtered or ALD film isn't made so, and its structure may differ.", "known_errors": "An initial-state shift can have the wrong sign beside a defect: in our first 450 or so defects, r²SCAN's hole added 0.4 to 1.0 eV at a hydroxyl, and took 0.3 to 1.0 eV from a metal with trapped electrons, 0.2 ± 0.1 from a hydride's metal and 0.1 ± 0.2 from an O beside a vacancy. Beside a charged defect that was alone, with no free carriers, the shifts would be roughly 0.2 eV higher for each positive charge and lower for each negative one, which can be 100% of them, and that isn't added. The few drawn atoms leave the zero of the shifts with a hole unsure by about 0.04 eV, or 8% of a shift of 0.5 eV. In five defects' cells, a cutoff of 600 eV or four k-points moved r²SCAN's shifts by at most 0.01 eV, or 2% of their mean size. Between gases, such shifts were within about 5% of those of PySCF with all electrons, though each metal had only two or three gases. No larger cell was tried, and no second code has repeated a film.", "lab_check": "Against hydroxyls' measured O 1s shifts in eight crystalline hydroxides and oxyhydroxides, r²SCAN's were 14% (0.16 eV) off on average, mostly too small, which passes our bar of 25%. LAK's and HSE06's were 12% off. In amorphous InGaZnO₄, ZnGa₂O₄ and ZnAl₂O₄, seven separations of O 1s from a metal's line, less the same in that metal's own oxide, were 92% (0.23 eV) off in r²SCAN, which misses that bar, though the sources themselves scatter by 0.1 to 0.3 eV. The shifts of metal–metal bonds in GaSe and InSe had the right sign and were 33% too small, but are too few for a test. No shift at a vacancy or a hydride was checked.", "series": "XPS shifts: oxygen vacancies in amorphous In–Ga–Zn oxide (In:Ga:Zn = 10:1:1)", "cell": {"name": "cell 5, site 78", "atoms_with_no_defect": "In60 Ga6 Zn6 O105", "side_Å": 13.35, "film's_density_g/cm³": 6.57}, "charge": "0", "metals_about_the_vacant_site_in_the_perfect_film": "In2GaZn", "atoms_within_4_Å_of_the_defect_or_described_below,_by_their_numbers_in_this_cell,_xyz_in_Å": "the vacant site: 0.00 0.00 0.00; In 34: 0.75 1.07 -0.52; Ga 65: -1.34 0.13 1.02; O 77: 0.32 0.18 -2.41; In 23: -0.62 -1.51 -1.84; Zn 67: 2.12 -1.50 0.24; O 110: 0.58 -2.57 -0.46; O 99: 2.68 0.21 -0.22; O 125: -1.60 -1.65 1.51; O 167: -2.84 1.02 0.18; O 137: -0.11 2.79 -1.51; O 162: -1.50 1.07 2.60; O 114: 1.72 2.80 0.45; O 160: -2.58 -1.71 -1.24; O 107: 1.81 -1.96 2.09; In 59: 0.02 -3.07 1.75; In 51: -2.16 2.70 -1.19; O 138: 2.18 1.15 2.73; In 53: 0.31 1.30 3.59", "about_this_form": ["In r²SCAN this form's highest filled level lies 0.3 to 0.7 eV under the conduction edge. "], "atoms": [{"line": "O 1s of atom 99", "is": "the most changed O within 4 Å", "neighbours_(and_how_many_O_each_metal_has)": "Zn at 1.86 Å (4 O), In at 2.08 Å (6 O), In at 2.14 Å (4 O)", "from_the_defect_Å": 2.7, "in_the_perfect_film": "Zn at 1.94 Å (5 O), In at 2.17 Å (6 O), In at 2.18 Å (6 O), In at 2.38 Å (6 O)", "moved_from_there_Å": 0.34, "initial-state_shift_in_r²SCAN_eV": -0.37, "of_which_the_change_from_the_perfect_film_eV": -0.5, "shift_with_the_hole_eV": {"r²SCAN": -0.45, "LAK": -0.49, "HSE06": -0.51}}, {"line": "In 3d of atom 34", "is": "a metal with a share of the trapped electrons", "neighbours": "O at 2.14, 2.14, 2.17 and 2.20 Å; nearest metal Ga at 2.76 Å", "from_the_defect_Å": 1.41, "in_the_perfect_film": "O at 2.11, 2.13, 2.18, 2.19, 2.19 and 2.25 Å; nearest metal Ga at 2.99 Å", "moved_from_there_Å": 0.9, "s_electrons_gained_in_r²SCAN": 0.1, "initial-state_shift_in_r²SCAN_eV": -0.17, "of_which_the_change_from_the_perfect_film_eV": 0.3, "shift_with_the_hole_eV": {"r²SCAN": -0.63, "LAK": -0.68, "HSE06": -0.68}}, {"line": "Ga 2p of atom 65", "is": "a metal with a share of the trapped electrons", "neighbours": "O at 1.84, 1.86 and 1.94 Å; nearest metal In at 2.76 Å", "from_the_defect_Å": 1.69, "in_the_perfect_film": "O at 1.82, 1.83, 1.84 and 1.90 Å; nearest metal In at 3.28 Å", "moved_from_there_Å": 0.21, "s_electrons_gained_in_r²SCAN": 0.08, "initial-state_shift_in_r²SCAN_eV": -0.05, "of_which_the_change_from_the_perfect_film_eV": 0.27, "shift_with_the_hole_eV": {"r²SCAN": -0.61, "LAK": -0.66, "HSE06": -0.64}}], "other_atoms_within_4_Å": {"columns": "the atom (and its neighbours), its distance from the defect in Å, its initial-state shift in r²SCAN, and the change in that from the perfect film, in eV", "rows": ["O 77 (In3) 2.44 -0.42 0.21", "In 23 (4 O, was 5 O) 2.46 0.06 0.27", "Zn 67 (4 O, was 5 O) 2.61 -0.24 0.12", "O 110 (In3Zn) 2.67 0.03 0.28", "O 125 (In2Ga) 2.75 -0.35 0.01", "O 167 (In3Ga) 3.02 0.42 -0.06", "O 137 (In2Ga) 3.17 -0.18 -0.10", "O 162 (In2Ga) 3.18 -0.27 -0.10", "O 114 (In3Ga) 3.32 0.01 -0.04", "O 160 (In4) 3.34 0.28 0.10", "O 107 (In2Zn) 3.39 -0.38 0.11", "In 59 (6 O) 3.54 0.11 0.06", "In 51 (5 O) 3.65 0.48 -0.08", "O 138 (In3) 3.68 -0.22 -0.18", "In 53 (5 O) 3.84 -0.05 -0.11"]}, "initial-state_shifts_in_r²SCAN_of_the_cell's_104_O": {"mean_change_from_the_perfect_film_of_the_11_within_4_Å_eV": -0.02, "greatest_eV": {"here": 0.72, "at_the_same_sites_in_the_perfect_film": 0.67}, "number_over_+0.8_eV": {"here": 0, "at_the_same_sites_in_the_perfect_film": 0}}, "mean_seconds_for_one_hole_on_16_vCPUs,_with_the_last_two_starting_from_r²SCAN's_orbitals": {"the start in PBEsol": 247, "r²SCAN": 407, "LAK": 453, "HSE06": 2577}, "run_times": ["r²SCAN ground state, with core levels and field gradients, in VASP, 2 runs (176 to 177 atoms): 613 to 831 s each on 16 vCPUs (AMD EPYC, Intel Xeon).", "single points with a core hole in r²SCAN, then LAK, then HSE06, in VASP, 3 runs (176 atoms): 3,430 to 3,838 s each on 16 vCPUs (AMD EPYC, Intel Xeon).", "LAK ground state, with core levels and field gradients, in VASP (176 atoms): 687 s on 16 vCPUs (Intel Xeon).", "HSE06 ground state, with core levels and field gradients, in VASP (176 atoms): 3,665 s on 16 vCPUs (AMD EPYC)."]}